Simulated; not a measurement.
{"formula": "Sb2Se", "space_group": "Cmm2", "property": "orbital make-up of the electronic states", "method": {"name": "r²SCAN+rVV10, with Löwdin's projections of the states", "program": "our DFT code", "known_error": "In our tests on 61 crystals, our DFT code and VASP agreed within 0.05 eV on a centre and 1 point on a share nine times in ten, but another choice of orbitals often changes a share by 10 to 60% of itself, and typically moves a centre by 0.1 eV, or by 0.3 for an early metal's d and 0.7 for a metal's p."}, "notes": ["Our DFT code projects the states on free atoms' orbitals, made orthogonal by Löwdin's method, and our own script averages over energy, so counts and shares are approximate.", "A shell's centre is the mean energy of the middle 80% of its filled states, over all its element's atoms, and its marks are the means around their 10% and 90% points. Its count includes its share of the bonds, so a formally empty shell has one too.", "Energies are from the Fermi level, and states are counted down to −17 eV. A shell may have gaps between its marks, so its centre is a mean and needn't be a level. Weight in a distant band can pull a mark far out, and the centre too.", "Densities of states are of both spins, and are converged to about 5%, except beside narrow peaks and in dips. Those at the Fermi level are averaged over about 0.1 eV, so beside a steep edge they take in its tail.", "The rest of the states lies in shells that aren't named, such as most elements' outer s, or in no orbital, as between the atoms.", "These states are calculated without spin–orbit coupling, which would split Sb 5p and Se 4p."], "caution": "The crystal's structure or ground state is in some doubt; see the notes after the results.", "structure": {"cell": {"a": 4.166, "b": 13.594, "c": 5.977}, "sites": [["Sb", "2a", 0, 0, 0], ["Sb", "2a", 0, 0, 0.4943], ["Sb", "4e", 0, 0.3357, 0.536], ["Se", "4e", 0, 0.354, 0.9873]], "relaxed_in": "r²SCAN+rVV10", "starting_structure": "a calculated one from the Alexandria database"}, "values": {"filled_shells": {"Sb 5s": {"electrons_per_atom": 1.8, "centre_eV": -9.32, "lower_mark_eV": -12.2, "upper_mark_eV": -3.4}, "Sb 5p": {"electrons_per_atom": 3.0, "centre_eV": -3.77, "lower_mark_eV": null, "upper_mark_eV": -1.0}, "Se 4p": {"electrons_per_atom": 4.4, "centre_eV": -3.32, "lower_mark_eV": -6.5, "upper_mark_eV": -1.3}}, "states_at_the_fermi_level_per_eV_per_atom": 0.35, "mean_states_per_eV_per_atom_in_ranges_from_the_fermi_level": {"−1.5 to 0 eV": 0.37, "−0.3 to 0 eV": 0.31, "0 to 0.3 eV": 0.35, "0 to 1.5 eV": 0.44}, "shares_at_the_fermi_level_percent": {"Sb 5p": 66, "Se 4p": 18, "Sb 5s": 10, "the rest": 5}, "states_at_the_fermi_level_per_eV_per_atom_of_its_element": {"Sb 5s": 0.054, "Sb 5p": 0.34, "Se 4p": 0.19}}, "ground_state": {"method": "r²SCAN+rVV10", "program": "our DFT code", "energy_above_hull_meV_per_atom": 88, "magnetic_order": "none"}, "notes_on_the_results": {"notes": ["Part of Sb 5p lies far down, among the s bands, which pull its lower mark down to −9.1 eV, so that isn't given as a value.", "Within 1.5 eV of the Fermi level the density of states, per eV and atom and averaged over about 0.1 eV, is highest (0.59) at the lower end of that range. Within 1.5 eV of the Fermi level it is lowest (0.29) at −0.25 eV.", "The remaining notes are on the crystal's structure and ground state.", "Another structure of this formula, one built by analogy with a form of Sb₂Te, in space group P-3m1, whose strongest bonds, judged by their lengths, form layers, lies 66 meV per atom below the crystal."]}, "run_times": {"this_property": ["Our DFT code, r²SCAN+rVV10 single point with density of states (6 atoms, 486 k-points, 3,179-point k-mesh for the density of states): 45 s on 16 vCPUs (AMD EPYC)."]}}